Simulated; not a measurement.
{"material": "amorphous HfSiO₄", "defect": "Co in place of Si", "method": "These results are calculated by density functional theory, in the hybrid HSE06 unless a key names another functional. The film is modelled by 6 periodic cells, with no surface, which were chosen from 8 for a low energy, a wide gap and few dangling bonds. First the learned potential PET-MAD-S 1.6 quenched them from the melt at about 70 K/ps, with springs to keep hot anions from pairing. r²SCAN then aged each by keeping whichever of over 100 local disturbances lowered it, and r²SCAN+rVV10 relaxed it to zero stress. Plain r²SCAN then relaxed its atoms once more. Each site is a random Si atom of a cell. The film only relaxes about the defect, and isn't melted or annealed with it, so an impurity that was there during growth may be bonded otherwise. Our plane-wave PAW DFT code relaxed each charge at fixed volume and spin, first in r²SCAN (500 eV) from distorted starts and from the neighbouring charges' structures, and then in HSE06 (450 eV) from the best of those, at Γ. Spin–orbit coupling and zero-point motion are left out. Charged cells have Kumagai and Oba's correction, and vertical levels that of Gake et al., both in our own code, with the film's dielectric constants from perturbation theory in r²SCAN, at Γ in one to three of its cells.", "known_error": "In our tests, mostly on vacancies, H and main-group guests in oxides and nitrides, a site's thermodynamic level in HSE06 moved by 0.05 eV in VASP at the same structures (root mean square), by 0.2 in a cell four times as large, and by 0.2 with 60% more starts, which moved a mean of six sites by 0.1. Most hardly moved, and a few by 1 eV or more. Those starts moved HSE06's vertical levels by 0.4 eV, and formation energies in both HSE06 and r²SCAN by 0.2, apart from two sites in Si₃N₄. Where we compared them, HSE06's gaps of such cells lay from about 1.5 eV under measured ones (SiO₂ and AlN) to about 1 over (Nb₂O₅), so whether a level near an edge is in a real film's gap isn't settled.", "check_against_measurements": "In HSE06, eleven vertical levels in amorphous oxides were 0.9 eV from measured absorption, photoemission and detrapping energies (root mean square), which misses our bar of 0.6, though an absorption also has the attraction that these leave out. The error in a change was 1.2 eV, against 2.1 for predicting none. HSE06's thermodynamic levels in two silicate glasses failed against redox potentials in melts: under 80% of pairs were in order, and changes were worse than predicting none. A melt compensates each charge and these cells don't, and the errors follow the defect's charge, by about 1 eV for each unit.", "definitions": "A level is the Fermi level at which two relaxed charges are equal in energy, whatever barrier lies between them. A vertical level keeps the atoms of its first charge, and has no attraction between electron and hole. Each method's edges are its own highest filled and lowest empty levels of the same cell with nothing added. They can be tail states, and they and the film's own traps can lie on the miscoordinated atoms that a fast quench leaves. U is the level at which a charge gains an electron less that at which it loses one. It is given only at sites where every carrier is on or beside the defect, and the spin on the Co changes in both steps with no bond between anions made or broken, so its mean needn't be the difference of the mean levels. A carrier counts as spread if under about half of it lies in a sphere of 15 atoms' volume. So small a cell can't hold a shallow, hydrogen-like state. A state with no unpaired electron is spin-restricted. Each method has its own state of each charge, which is the lowest that it found, except that one with a spread carrier has to be 0.7 eV lower to count, and one with a carrier trapped elsewhere 0.5 eV. Charges that weren't tried can be lower, as the film itself can trap further carriers. A bond is any contact within 0.45 Å of the covalent radii's sum that no third atom bridges at over 80°. Formation energies have the Fermi level at the method's own valence edge, and exchange atoms with fcc Co and Si. They leave out what the glass itself gained, where undoing the defect shows a gain. If the Co held all the change, its formal valence would be the charge plus 4. An atom's spin or share is that in its Voronoi cell.", "charges_tried": ["+1", "0", "−1", "−2", "−3"], "site": "3 of 6", "place_angstrom": [5.02, 5.05, 10.07], "bonds_of_the_Si_that_was_there_in_r2scan": "O at 1.61, O at 1.62, O at 1.63, O at 1.64 Å", "the_host_cells_atoms_by_number_of_bonds_in_r2scan": {"Hf": {"5": 3, "6": 9, "7": 6}, "O": {"2": 35, "3": 35, "4": 2}, "Si": {"4": 18}}, "structure_before_relaxing_made_from_the_r2scan_host": {"lattice_angstrom": [[11.518, -0.113, 0.34], [-0.113, 11.461, 0.199], [0.34, 0.199, 11.289]], "positions_angstrom": {"Hf1": [7.66, 9.2, 2.18], "Hf2": [6.88, 6.23, 3.73], "Hf3": [9.66, 10.24, 7.6], "Hf4": [7.88, 3.55, 4.8], "Hf5": [10.28, 5.76, 9.98], "Hf6": [1.87, 8.16, 2.47], "Hf7": [10.61, 1.58, 5.61], "Hf8": [9.3, 8.92, 10.45], "Hf9": [7.27, 6.75, 11.38], "Hf10": [7.3, 0.22, 5.04], "Hf11": [2.53, 3.62, 5.85], "Hf12": [1.2, 1.51, 1.29], "Hf13": [2.42, 6.29, 8.42], "Hf14": [11.29, 7.45, 7.28], "Hf15": [5.84, 5.38, 6.86], "Hf16": [1.48, 0.86, 7.5], "Hf17": [9.59, 0.59, 2.69], "Hf18": [4.98, 1.98, 6.75], "O19": [6.54, 9.59, 6.0], "O20": [5.34, 0.03, 6.17], "O21": [5.98, 5.49, 8.83], "O22": [7.21, 1.67, 10.68], "O23": [5.86, 9.75, 2.57], "O24": [10.62, 7.07, 11.47], "O25": [10.53, 7.1, 2.91], "O26": [0.44, 6.56, 8.76], "O27": [6.72, 6.99, 5.91], "O28": [11.37, 9.42, 6.47], "O29": [9.76, 3.47, 5.84], "O30": [6.53, 2.09, 5.36], "O31": [7.47, 4.14, 2.76], "O32": [2.27, 10.68, 8.38], "O33": [4.5, 3.94, 6.6], "O34": [4.78, 9.69, 8.24], "O35": [9.92, 5.5, 7.9], "O36": [4.1, 11.14, 3.84], "O37": [10.92, 6.75, 5.5], "O38": [9.6, 9.0, 1.24], "O39": [0.94, 3.48, 1.36], "O40": [8.79, 10.44, 9.35], "O41": [4.07, 6.64, 6.83], "O42": [8.59, 7.06, 9.86], "O43": [3.47, 5.2, 9.66], "O44": [3.64, 10.18, 10.57], "O45": [4.86, 0.98, 9.79], "O46": [3.94, 9.11, 5.83], "O47": [4.98, 6.28, 3.23], "O48": [0.95, 9.36, 3.75], "O49": [2.9, 8.11, 9.14], "O50": [2.88, 7.24, 4.4], "O51": [5.47, 6.03, 11.29], "O52": [6.28, 4.71, 4.91], "O53": [9.72, 2.86, 8.24], "O54": [4.51, 0.02, 1.01], "O55": [0.67, 8.42, 0.95], "O56": [7.76, 8.18, 4.07], "O57": [0.88, 2.35, 5.79], "O58": [3.36, 9.27, 2.07], "O59": [7.47, 6.99, 1.95], "O60": [11.11, 0.34, 1.5], "O61": [1.78, 7.71, 6.72], "O62": [3.01, 4.6, 4.2], "O63": [3.63, 1.87, 4.95], "O64": [3.06, 2.02, 7.4], "O65": [8.87, 5.54, 4.36], "O66": [5.37, 3.51, 10.48], "O67": [1.83, 4.95, 7.04], "O68": [8.08, 4.77, 0.2], "O69": [8.18, 10.69, 3.71], "O70": [2.5, 6.3, 2.16], "O71": [0.56, 1.94, 8.87], "O72": [9.82, 1.42, 10.4], "O73": [8.67, 0.18, 6.36], "O74": [10.49, 8.63, 8.75], "O75": [10.81, 3.91, 10.33], "O76": [2.63, 1.03, 11.13], "O77": [8.84, 8.62, 6.59], "O78": [10.95, 2.26, 3.45], "O79": [10.83, 11.32, 4.65], "O80": [7.52, 8.84, 11.43], "O81": [8.19, 11.25, 1.25], "O82": [11.07, 0.33, 7.19], "O83": [8.67, 1.66, 4.22], "O84": [1.79, 11.28, 5.4], "O85": [9.98, 4.26, 1.9], "O86": [8.54, 2.22, 1.32], "O87": [6.26, 2.34, 8.23], "O88": [11.47, 4.84, 3.86], "O89": [7.74, 4.32, 6.9], "O90": [2.12, 1.01, 2.9], "Si91": [3.19, 7.68, 5.93], "Si92": [7.57, 8.34, 5.68], "Si93": [10.4, 6.05, 4.17], "Si94": [11.27, 3.71, 2.73], "Si95": [9.3, 4.13, 7.3], "Si96": [10.69, 7.78, 1.45], "Si97": [8.47, 3.89, 1.51], "Si98": [5.95, 2.17, 9.79], "Si99": [3.33, 9.64, 9.08], "Si100": [4.42, 10.41, 2.42], "Si101": [5.05, 9.92, 6.68], "Si102": [3.41, 5.94, 3.43], "Si103": [0.46, 10.37, 4.87], "Si104": [4.0, 0.22, 10.91], "Si105": [8.57, 1.3, 11.39], "Si106": [2.99, 0.63, 4.18], "Si107": [10.66, 2.5, 9.55], "Co108": [5.02, 5.05, 10.07]}}, "gap_in_hse06_ev": 6.04, "gap_in_r2scan_ev": 4.88, "levels": [{"charges": "+1/0", "above_valence_edge_in_hse06_ev": 0.27, "below_conduction_edge_in_hse06_ev": 5.77, "above_valence_edge_in_r2scan_ev": 0.13}, {"charges": "0/−1", "above_valence_edge_in_hse06_ev": 2.22, "below_conduction_edge_in_hse06_ev": 3.81, "above_valence_edge_in_r2scan_ev": 2.02}, {"charges": "−1/−2", "above_valence_edge_in_hse06_ev": 2.53, "below_conduction_edge_in_hse06_ev": 3.51, "above_valence_edge_in_r2scan_ev": 2.11}, {"charges": "−2/−3", "above_valence_edge_in_hse06_ev": 5.84, "below_conduction_edge_in_hse06_ev": 0.2, "above_valence_edge_in_r2scan_ev": 4.64}], "vertical_levels": [{"from_charge": "+1", "to_charge": "0", "above_valence_edge_in_hse06_ev": 1.47, "below_conduction_edge_in_hse06_ev": 4.56}, {"from_charge": "0", "to_charge": "−1", "above_valence_edge_in_hse06_ev": 3.31, "below_conduction_edge_in_hse06_ev": 2.72}, {"from_charge": "−1", "to_charge": "0", "above_valence_edge_in_hse06_ev": 1.14, "below_conduction_edge_in_hse06_ev": 4.9}, {"from_charge": "−1", "to_charge": "−2", "above_valence_edge_in_hse06_ev": 5.37, "below_conduction_edge_in_hse06_ev": 0.67}, {"from_charge": "−2", "to_charge": "−1", "above_valence_edge_in_hse06_ev": 1.21, "below_conduction_edge_in_hse06_ev": 4.83}, {"from_charge": "−2", "to_charge": "−3", "above_valence_edge_in_hse06_ev": 6.73, "below_conduction_edge_in_hse06_ev": -0.7, "notes_on_hse06": ["Here it lies within the conduction band."]}, {"from_charge": "−3", "to_charge": "−2", "above_valence_edge_in_hse06_ev": 3.64, "below_conduction_edge_in_hse06_ev": 2.4}], "u_by_charge_in_hse06_ev": {"0": 1.95, "−1": 0.31, "−2": 3.31}, "states_in_hse06": [{"charge": "+1", "unpaired_electrons": 4, "carriers": "on or beside the defect", "lowest_of_the_charges_tried_at_fermi_levels": "below 0.27 eV", "formation_energy_in_r2scan_ev": 7.05, "correction_included_in_hse06_ev": 0.24, "bonds_of_the_added_Co": "O at 1.69, O at 1.70, O at 1.70, O at 1.75 Å", "atoms_with_most_spin": [{"atom": "Co108", "spin": 2.68}, {"atom": "O43", "spin": 0.53, "from_the_added_atom_angstrom": 1.7, "bonds": "Co at 1.70, Hf at 2.05 Å"}, {"atom": "O21", "spin": 0.39, "from_the_added_atom_angstrom": 1.7, "bonds": "Co at 1.69, Hf at 2.12 Å"}, {"atom": "O66", "spin": 0.24, "from_the_added_atom_angstrom": 1.7, "bonds": "Si at 1.64, Co at 1.75 Å"}], "other_minima": [{"uncorrected_energy_over_this_in_hse06_ev": 0.04, "unpaired_electrons": 0}, {"uncorrected_energy_over_this_in_hse06_ev": 0.17, "unpaired_electrons": 2}], "unpaired_electrons_tried_in_either_method": [0, 2, 4], "starts": {"HSE06": 9, "r²SCAN": 21}, "largest_force_ev_per_angstrom": 0.016, "relaxed_positions_of_atoms_that_moved_over_0.15_angstrom": {"O43": [3.3, 5.16, 9.79], "O51": [5.31, 6.29, 11.24], "O66": [5.3, 3.38, 10.5]}}, {"charge": "0", "unpaired_electrons": 5, "carriers": "on or beside the defect", "lowest_of_the_charges_tried_at_fermi_levels": "above 0.27 eV and below 2.22 eV", "formation_energy_in_r2scan_ev": 7.18, "bonds_of_the_added_Co": "O at 1.74, O at 1.76, O at 1.77, O at 1.79 Å", "atoms_with_most_spin": [{"atom": "Co108", "spin": 3.35}, {"atom": "O43", "spin": 0.44, "from_the_added_atom_angstrom": 1.7, "bonds": "Co at 1.74, Hf at 1.97 Å"}, {"atom": "O21", "spin": 0.41, "from_the_added_atom_angstrom": 1.8, "bonds": "Co at 1.77, Hf at 2.00 Å"}, {"atom": "O51", "spin": 0.39, "from_the_added_atom_angstrom": 1.8, "bonds": "Co at 1.76, Hf at 1.94 Å"}], "unpaired_electrons_tried_in_either_method": [1, 3, 5], "starts": {"HSE06": 1, "r²SCAN": 13}, "largest_force_ev_per_angstrom": 0.016, "relaxed_positions_of_atoms_that_moved_over_0.15_angstrom": {"O22": [7.25, 1.52, 10.61], "O43": [3.29, 5.14, 9.7], "O51": [5.43, 6.19, 11.41], "O66": [5.44, 3.38, 10.62]}}, {"charge": "−1", "unpaired_electrons": 4, "carriers": "on or beside the defect", "lowest_of_the_charges_tried_at_fermi_levels": "above 2.22 eV and below 2.53 eV", "formation_energy_in_r2scan_ev": 9.19, "correction_included_in_hse06_ev": 0.13, "bonds_of_the_added_Co": "O at 1.78, O at 1.80, O at 1.86, O at 1.91 Å", "atoms_with_most_spin": [{"atom": "Co108", "spin": 3.17}, {"atom": "O43", "spin": 0.24, "from_the_added_atom_angstrom": 1.8, "bonds": "Co at 1.78, Hf at 1.91 Å"}, {"atom": "O51", "spin": 0.22, "from_the_added_atom_angstrom": 1.8, "bonds": "Co at 1.80, Hf at 1.89 Å"}, {"atom": "O21", "spin": 0.15, "from_the_added_atom_angstrom": 1.9, "bonds": "Hf at 1.91, Co at 1.91 Å"}], "other_minima": [{"uncorrected_energy_over_this_in_hse06_ev": 0.36, "unpaired_electrons": 4}], "unpaired_electrons_tried_in_either_method": [0, 2, 4], "starts": {"HSE06": 2, "r²SCAN": 19}, "largest_force_ev_per_angstrom": 0.028, "relaxed_positions_of_atoms_that_moved_over_0.15_angstrom": {"O21": [5.97, 5.64, 8.85], "O22": [7.26, 1.5, 10.59], "O43": [3.17, 5.07, 9.65], "O51": [5.47, 6.23, 11.49], "O66": [5.42, 3.35, 10.69], "Co108": [4.83, 5.07, 10.28]}}, {"charge": "−2", "unpaired_electrons": 3, "carriers": "on or beside the defect", "lowest_of_the_charges_tried_at_fermi_levels": "above 2.53 eV and below 5.84 eV", "formation_energy_in_r2scan_ev": 11.3, "correction_included_in_hse06_ev": 0.07, "bonds_of_the_added_Co": "O at 1.84, O at 1.99, O at 2.15, O at 2.27 Å", "atoms_with_most_spin": [{"atom": "Co108", "spin": 2.74}], "unpaired_electrons_tried_in_either_method": [1, 3], "starts": {"HSE06": 1, "r²SCAN": 20}, "largest_force_ev_per_angstrom": 0.039, "relaxed_positions_of_atoms_that_moved_over_0.15_angstrom": {"Hf1": [7.3, 8.8, 2.79], "Hf2": [5.94, 5.34, 2.53], "Hf3": [9.7, 9.98, 7.96], "Hf4": [7.88, 3.73, 4.77], "Hf5": [10.58, 5.9, 9.72], "Hf6": [1.59, 8.36, 2.42], "Hf7": [10.38, 1.43, 6.16], "Hf8": [8.6, 8.14, 10.47], "Hf9": [6.46, 5.74, 10.35], "Hf10": [7.48, 0.19, 5.2], "Hf11": [2.46, 3.57, 6.18], "Hf12": [0.97, 1.44, 1.32], "Hf13": [2.89, 6.3, 8.8], "Hf14": [11.52, 7.36, 7.18], "Hf16": [1.49, 0.85, 7.67], "Hf17": [9.69, 0.37, 2.87], "Hf18": [5.02, 1.94, 6.53], "O19": [6.65, 9.55, 6.14], "O20": [5.39, 0.01, 5.79], "O21": [5.15, 5.84, 8.73], "O22": [7.34, 1.2, 10.37], "O23": [5.7, 9.91, 2.74], "O24": [10.44, 7.13, 11.37], "O25": [10.38, 7.02, 2.87], "O26": [0.77, 6.65, 8.58], "O27": [7.04, 7.05, 6.85], "O28": [11.53, 9.39, 6.7], "O30": [6.66, 2.09, 5.26], "O31": [7.49, 3.68, 2.75], "O32": [2.19, 10.64, 8.53], "O33": [4.58, 3.86, 6.44], "O34": [4.73, 9.92, 8.03], "O35": [10.21, 5.4, 7.7], "O36": [3.7, 11.17, 3.76], "O37": [11.14, 6.65, 5.34], "O38": [8.83, 8.58, 1.35], "O39": [1.0, 3.56, 1.2], "O40": [8.59, 9.88, 9.55], "O41": [4.31, 6.61, 6.24], "O42": [8.54, 6.2, 9.73], "O43": [2.69, 5.58, 10.49], "O44": [4.02, 10.65, 10.36], "O45": [4.82, 1.84, 10.28], "O46": [4.04, 9.13, 5.61], "O47": [3.96, 5.04, 2.94], "O48": [0.91, 9.44, 3.89], "O49": [3.19, 8.27, 9.3], "O50": [2.91, 7.33, 4.12], "O51": [5.29, 5.37, 11.94], "O52": [6.3, 4.98, 4.68], "O53": [9.84, 2.77, 8.15], "O54": [4.5, 0.15, 1.09], "O55": [0.19, 8.65, 1.06], "O56": [7.79, 7.95, 4.44], "O57": [0.77, 2.28, 6.15], "O58": [3.17, 9.35, 1.93], "O59": [6.18, 7.21, 2.51], "O60": [11.28, -0.19, 1.89], "O61": [1.99, 7.68, 6.57], "O62": [2.08, 4.86, 4.71], "O63": [3.52, 2.0, 4.9], "O64": [3.17, 1.85, 7.41], "O65": [8.95, 5.39, 4.36], "O66": [6.65, 3.76, 9.85], "O67": [2.3, 4.76, 7.63], "O68": [7.43, 5.32, 0.93], "O69": [8.13, 10.56, 3.86], "O70": [1.86, 6.31, 2.23], "O71": [0.72, 2.08, 9.01], "O72": [10.0, 1.42, 10.41], "O73": [8.75, 0.11, 6.69], "O74": [10.28, 8.08, 8.73], "O75": [10.81, 4.02, 10.18], "O77": [9.04, 8.79, 6.53], "O78": [10.63, 2.21, 2.53], "O79": [10.85, 11.38, 5.01], "O80": [6.77, 7.75, 10.73], "O81": [8.34, 11.86, 1.5], "O82": [11.06, 0.16, 7.66], "O83": [8.95, 1.51, 4.47], "O84": [1.78, 11.35, 5.53], "O85": [9.87, 4.47, 1.54], "O86": [8.19, 2.83, 0.41], "O87": [6.18, 1.82, 8.09], "O88": [11.32, 4.65, 3.61], "O90": [1.85, 1.3, 3.02], "Si91": [3.3, 7.69, 5.68], "Si92": [7.66, 8.22, 6.0], "Si94": [11.12, 3.76, 2.29], "Si96": [10.3, 7.77, 1.45], "Si97": [8.31, 4.06, 1.38], "Si98": [6.27, 2.22, 9.65], "Si99": [3.46, 9.81, 9.09], "Si100": [4.25, 10.47, 2.41], "Si101": [5.09, 9.95, 6.5], "Si102": [2.68, 5.77, 3.56], "Si103": [0.49, 10.4, 5.09], "Si104": [4.08, 0.59, 10.96], "Si105": [8.63, 1.49, 11.27], "Si106": [2.79, 0.76, 4.2], "Co108": [3.32, 5.25, 12.18]}}, {"charge": "−3", "unpaired_electrons": 2, "carriers": "on or beside the defect", "lowest_of_the_charges_tried_at_fermi_levels": "above 5.84 eV", "formation_energy_in_r2scan_ev": 15.94, "correction_included_in_hse06_ev": 1.0, "bonds_of_the_added_Co": "O at 1.79, O at 1.85 Å", "atoms_with_most_spin": [{"atom": "Co108", "spin": 2.0}], "other_minima": [{"uncorrected_energy_over_this_in_hse06_ev": 0.68, "unpaired_electrons": 4, "carriers": "some trapped elsewhere in the film"}], "unpaired_electrons_tried_in_either_method": [0, 2, 4], "starts": {"HSE06": 2, "r²SCAN": 35}, "largest_force_ev_per_angstrom": 0.026, "relaxed_positions_of_atoms_that_moved_over_0.15_angstrom": {"Hf1": [7.63, 9.17, 2.58], "Hf2": [6.22, 5.61, 2.72], "Hf3": [9.59, 10.11, 7.91], "Hf4": [8.0, 3.74, 4.73], "Hf5": [10.43, 5.58, 9.99], "Hf6": [1.59, 8.34, 2.4], "Hf7": [10.43, 1.5, 6.0], "Hf8": [8.86, 8.34, 10.45], "Hf9": [6.9, 5.75, 10.32], "Hf10": [7.37, 0.34, 5.2], "Hf11": [2.44, 3.61, 6.08], "Hf12": [1.06, 1.46, 1.37], "Hf13": [2.52, 6.4, 8.63], "Hf15": [5.84, 5.56, 6.68], "O19": [6.67, 9.69, 5.99], "O20": [5.34, 0.05, 6.0], "O21": [6.04, 5.97, 8.54], "O22": [7.25, 1.28, 10.6], "O27": [6.71, 7.16, 5.92], "O29": [9.9, 3.51, 5.79], "O31": [7.61, 3.91, 2.56], "O32": [2.43, 10.68, 8.37], "O34": [4.95, 9.77, 8.15], "O35": [10.24, 5.31, 7.85], "O36": [3.87, 11.05, 3.87], "O38": [9.17, 8.71, 1.21], "O39": [1.08, 3.48, 1.3], "O40": [8.51, 10.06, 9.53], "O42": [8.75, 6.52, 9.49], "O43": [2.95, 5.4, 10.15], "O44": [4.05, 10.58, 10.41], "O45": [4.76, 1.78, 10.32], "O47": [4.4, 5.99, 3.22], "O48": [0.8, 9.54, 3.73], "O49": [3.13, 8.26, 9.27], "O50": [2.65, 7.37, 4.45], "O51": [5.97, 5.37, 12.15], "O52": [6.36, 4.84, 4.66], "O53": [9.84, 2.68, 8.06], "O54": [4.49, 0.09, 1.15], "O55": [0.38, 8.62, 0.88], "O56": [8.37, 8.55, 4.32], "O57": [0.81, 2.27, 6.01], "O58": [3.22, 9.28, 2.0], "O59": [7.05, 7.29, 2.46], "O60": [11.08, 0.09, 1.67], "O61": [1.76, 7.83, 6.84], "O62": [2.47, 4.66, 4.4], "O65": [8.97, 5.47, 4.24], "O66": [6.6, 3.73, 9.93], "O67": [1.93, 4.91, 7.34], "O68": [8.26, 4.61, 0.01], "O69": [7.99, 10.96, 3.76], "O70": [1.99, 6.4, 2.29], "O71": [0.66, 1.81, 8.94], "O72": [9.83, 1.17, 10.23], "O73": [8.73, 0.2, 6.57], "O75": [10.81, 3.66, 10.25], "O76": [2.54, 0.91, 11.28], "O77": [8.81, 8.52, 6.9], "O78": [10.9, 2.27, 3.06], "O79": [10.77, 11.45, 4.84], "O80": [7.12, 7.74, 10.93], "O82": [11.07, 0.19, 7.47], "O83": [8.83, 1.73, 4.43], "O85": [10.1, 4.3, 1.66], "O86": [8.7, 2.1, 1.15], "O87": [6.17, 1.79, 8.18], "O90": [1.99, 1.06, 2.99], "Si92": [7.71, 8.36, 5.75], "Si94": [11.34, 3.76, 2.55], "Si96": [10.49, 7.76, 1.4], "Si97": [8.62, 3.76, 1.3], "Si98": [6.22, 2.22, 9.74], "Si99": [3.58, 9.77, 9.08], "Si102": [2.86, 5.96, 3.57], "Si103": [0.34, 10.42, 4.96], "Si104": [4.07, 0.51, 11.02], "Si105": [8.65, 1.06, 11.31], "Si107": [10.72, 2.29, 9.45], "Co108": [4.31, 5.37, 11.31]}}]}